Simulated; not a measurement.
{"formula": "Sr(NO3)2", "space_group": "Pa-3", "property": "relaxed structure and ground state", "method": {"name": "r²SCANh", "program": "dft", "in_general": "The crystal is relaxed with density functional theory in a plane-wave PAW code, using r²SCANh, a hybrid of r²SCAN with a tenth of exact exchange, with spin. DFT starts from a learned potential's guess (PET-MAD or PET-OMat) where that lies near the starting structure, and from the starting structure too where the guess goes far. A few collinear magnetic orders are tried wherever a moment survives, and the relaxation keeps the starting symmetry unless such an order lowers it. All this is at 0 K, for perfectly ordered crystals, without zero-point energy, spin–orbit coupling, a Hubbard U or long-range dispersion forces. Here r²SCAN relaxes each crystal first and searches its magnetic orders. r²SCANh then relaxes it again on a coarser k-mesh, and its energy is corrected to the usual mesh by the change that r²SCAN shows between the two. That leaves an error of about 2 meV per atom in an insulator, and up to 20 in a metal. Where both functionals give a crystal no moments and a gap of over 0.15 eV, and r²SCAN shows that the coarser mesh displaces its structure, that is corrected in the same way."}, "values": {"volume_Å3_per_atom": 12.97, "density_g_per_cm3": 3.01, "formation_energy_eV_per_atom": -1.151, "band_gap_eV": 5.51, "least_direct_gap_eV": 5.51, "magnetic_order": "none"}, "structure": {"cell": {"a": 7.758}, "sites": [["Sr", "4a", 0, 0, 0], ["N", "8c", 0.3411, 0.3411, 0.3411], ["O", "24d", 0.028, 0.7296, 0.781]], "relaxed_in": "r²SCANh", "starting_structure": "a measured one from the Crystallography Open Database", "before_relaxation": {"space_group": "Pa-3", "cell": {"a": 7.781}, "sites": [["Sr", "4a", 0, 0, 0], ["N", "8c", 0.3451, 0.3451, 0.3451], ["O", "24d", 0.0246, 0.7262, 0.785]]}}, "measured": ["Measured at an unlisted temperature: a = 7.781 Å (Nowotny and Heger, Acta Crystallographica C, 1983; COD 9011344). The relaxed volume is 0.9% smaller. In the measured cell, the relaxed fractional coordinates put every atom within 0.06 Å of its measured place."], "notes_on_the_results": {"notes": ["Relaxed Sr(NO₃)₂: space group Pa-3, 36 atoms in the primitive cell, 12.97 Å³ per atom, 3.01 g/cm³", "Neighbours: Sr has 12 O (6 at 2.71 and 6 at 2.82 Å) [distorted SrO₁₂ cuboctahedron]. N has 3 O at 1.24 Å. O has 1 N at 1.24 Å and 2 Sr at 2.71 and 2.82 Å.", "Formation energy: −1.151 eV per atom, from fcc Sr (space group Fm-3m, ferromagnetic in the lowest state that our search found in r²SCANh, unlike the real metal; the moments lower it by about 15 meV per atom), N₂ molecules and O₂ molecules.", "Magnetism: no moments.", "r²SCAN had relaxed the crystal to 13.02 Å³ per atom.", "Band gap (r²SCANh): 5.51 eV, direct, at Γ. The nitrate ion also absorbs light near 4.1 eV, by an excitation within the ion, which a band gap leaves out (in water at 303 nm: Holliman et al., 2017, Sci. Rep. 7, 11105). On this structure r²SCAN's gap is 4.46 eV, and direct."]}, "run_times": {"this_calculation": ["The learned potential PET-MAD, first guess at the structure, which DFT may not use (36 atoms): 12 s on 4 vCPUs (Intel Xeon).", "r²SCAN single point, 2 runs (36 atoms): 5 s (2×2×2 k-mesh) and 24 s (3×3×3 k-mesh, spin-polarised) on 4 vCPUs (AMD EPYC).", "r²SCAN single point, 2 runs (36 atoms, 5×5×5 k-mesh): 4 s each on 16 vCPUs (AMD EPYC).", "r²SCAN relaxation (36 atoms, 3×3×3 k-mesh, 6 steps): 35 s on 4 vCPUs (Intel Xeon 6975P-C).", "r²SCANh relaxation (36 atoms, 2×2×2 k-mesh, 5 steps): 3.2 min on 16 vCPUs (AMD EPYC).", "r²SCAN single point with band energies (36 atoms, 3×3×3 k-mesh, bands at 22 k-points): 6 s on 16 vCPUs (AMD EPYC).", "r²SCAN single point with band energies (36 atoms, 3×3×3 k-mesh, bands at 2 k-points): 7 s on 4 vCPUs (AMD EPYC).", "r²SCANh single point (36 atoms, 3×3×3 k-mesh): 24 s on 16 vCPUs (AMD EPYC).", "Together these used 67 vCPU-minutes."]}}